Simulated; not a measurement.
{"formula": "La(CN2)F", "space_group": "Cmcm", "property": "effective masses", "method": {"name": "r²SCAN without spin–orbit coupling or phonons, as the bare bands' conductivity masses, averaged over each edge's carriers at 300 K", "program": "The DFT code and BoltzTraP2 26.3.1", "known_error": "In our tests against HSE06 with spin–orbit coupling, r²SCAN's mean masses were 8% off for the electrons of 12 semiconductors and 13% off for the holes of nine, which were mostly too light."}, "notes": ["A carrier's mass is the harmonic mean over directions.", "The distance to the next band is the least at one k-point, among the states within 0.1 eV of the edge.", "Coordinates of k are in the reciprocal axes of the conventional cell.", "The remaining notes are on the crystal's structure and ground state.", "The gap in r²SCAN is typically 20 to 30% too narrow, by our tests."], "structure": {"cell": {"a": 3.876, "b": 8.735, "c": 7.841}, "sites": [["La", "4c", 0, 0.2774, 0.25], ["C", "4a", 0, 0, 0], ["N", "8f", 0, 0.1316, 0.5525], ["F", "4c", 0, 0.5822, 0.25]], "relaxed_in": "r²SCAN", "starting_structure": "a calculated one from the Materials Project"}, "values": {"electron_mass_mₑ": 0.99, "electron_masses_by_direction_mₑ": {"along b": 0.91, "along c": 0.91, "along a": 1.2}, "electron_density_of_states_mass_mₑ": 0.96, "effective_density_of_conduction_states_at_300_K_per_cm3": 2.4e+19, "conduction_bottom_at": "zone-boundary point k = (0, 1, 0)", "distance_to_the_next_conduction_band_eV": 0.72, "hole_mass_mₑ": 0.89, "hole_masses_by_direction_mₑ": {"along b": 0.56, "along c": 0.86, "along a": 2.4}, "hole_density_of_states_mass_mₑ": 1.0, "effective_density_of_valence_states_at_300_K_per_cm3": 2.6e+19, "valence_top_at": "zone-boundary point k = (0, 1, 0)", "distance_to_the_next_valence_band_eV": 0.43}, "ground_state": {"method": "r²SCAN", "program": "dft", "energy_above_hull_meV_per_atom": 0, "magnetic_order": "none"}, "run_times": {"this_property": ["r²SCAN single point with band energies, 2 runs (10 atoms, 80 k-points): 6 s (bands at 116 k-points) and 11 s (bands at 88 k-points) on 4 vCPUs.", "r²SCAN single point with band energies, 3 runs (10 atoms, 80 k-points): from 3 s (bands at 171 k-points) to 6 s (bands at 320 k-points) on 16 vCPUs (AMD EPYC), summing to 14 s.", "BoltzTraP2, band interpolation and Boltzmann transport (10 atoms, 2 bands, 351 irreducible k-points): 3 s on 4 vCPUs (Intel Xeon).", "Together these used 5.1 vCPU-minutes."]}}